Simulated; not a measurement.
{"formula": "Na2Mg2BiP", "space_group": "P4mm", "property": "refractive index and optical absorption", "method": {"name": "r²SCAN by independent particles, moved to HSE06's gap, without excitons, local fields, phonons or spin–orbit coupling", "program": "dft", "known_error": "In our test on PbTe, whose gap spin–orbit coupling nearly closes, this method falsely made it a solar cell of 28% efficiency."}, "notes": ["If p, d or f levels of Bi form a band edge, spin–orbit coupling mixes them, which can shrink the spread between polarisations.", "The onsets share the error of HSE06's gap. In our tests on 56 compounds of Tl, Pb or Bi, HSE06 without spin–orbit coupling missed the measured gap by 0.5 eV on average, and was usually too wide.", "The remaining notes are on the crystal's structure and ground state.", "The ground state's two gaps alone don't show whether spin–orbit coupling has inverted the bands.", "Without spin–orbit coupling, the gap in r²SCAN of a compound of Pb, Bi or Po can be far wider than the real one, as it is in PbTe and Bi₂Te₃.", "With spin–orbit coupling a gap in r²SCAN is usually too narrow, unless the bands are inverted, so it needn't be nearer the real one than the gap without."], "caution": "Some of these results are doubtful; see the notes after them.", "structure": {"cell": {"a": 4.505, "c": 7.382}, "sites": [["Na", "1a", 0, 0, 0], ["Na", "1b", 0.5, 0.5, 0.2686], ["Mg", "2c", 0.5, 0, 0.6664], ["Bi", "1a", 0, 0, 0.4188], ["P", "1b", 0.5, 0.5, 0.8578]], "relaxed_in": "r²SCAN", "starting_structure": "a calculated one from the Open Quantum Materials Database"}, "values": {"refractive_index_at_long_wavelengths": 2.9, "electronic_permittivity": 8.38, "refractive_index_at_589_nm": 3.46, "refractive_index_at_589_nm_by_polarisation": {"across c": 3.55, "along c": 3.27}, "birefringence_at_long_wavelengths": 0.08, "birefringence_at_589_nm": 0.275, "abbe_number": null, "onset_of_direct_absorption_at_1_per_μm_eV": 1.1, "onset_above_band_gap_eV": 0.18, "onset_of_direct_absorption_at_10_per_μm_eV": 2.43, "direct_absorption_at_589_nm_per_μm": 5.4, "efficiency_of_an_ideal_solar_cell_0.5_μm_thick_by_direct_absorption_percent": 22.4}, "ground_state": {"method": "r²SCAN", "program": "dft", "energy_above_hull_meV_per_atom": 46, "magnetic_order": "none"}, "notes_on_the_results": {"notes": ["Spin–orbit coupling takes much of HSE06's gap, so this spectrum, which lacks it, may be far from the real one.", "Every transition is moved up by 0.04 eV, which makes the least direct gap 0.98 eV, as in HSE06. The band gap in HSE06 is 0.92 eV, and without phonons nothing is absorbed between the two.", "The transition across r²SCAN's least direct gap, at Γ, is allowed: its Kane energy 2|p|²/m is 2.97 eV, as a mean over polarisations (4.5 across c and 0.00 along c). That is summed over the 2 transitions within about 0.03 eV of the lowest.", "Some polarisation reaches 1 per μm at 1.03 eV, and at 1.69 eV all of them do, a spread of 0.66 eV. By axis, it is first reached at 1.03 eV across c and 1.69 eV along c. In between, the strongest absorption falls back to 1.3 per μm, at 1.68 eV.", "Up to 8 eV, the mean ε₂, smoothed by 0.1 eV, has a peak of 18 at 3.8 eV.", "Light of 589 nm lies above the direct gap, so the index there is the real part of a complex one, which we haven't tested and which can change fast with the wavelength. The mean index rises by 0.3435 from 656 to 486 nm, for an Abbe number of 7.2, which doesn't count, since the crystal absorbs at or near those wavelengths.", "Sunlight (AM1.5G) offers 52.1 mA/cm² above the band gap of 0.92 eV, of which a film 500 nm thick on a mirror, with no reflection at its front, absorbs 39.1 by direct transitions. With only the radiative loss of a perfect absorber with that gap, a film's efficiency would be 22.4%.", "Spin–orbit coupling, which is left out, narrows the least direct gap by 0.46 eV, and may move the onsets by as much. The absorption at 589 nm could then be much stronger. A solar cell's efficiency could be far from this one.", "Spin–orbit coupling may invert these bands, which would make this spectrum's edge false."]}, "run_times": {"this_property": ["HSE06 single point with band energies (6 atoms, 108 k-points, bands at 4 k-points): 12 s on 16 vCPUs (Intel Xeon).", "r²SCAN single point with independent-particle optics (6 atoms, 216 k-points, 57 bands, k·p interpolation between the k-points): 37 s on 4 vCPUs (Intel Xeon).", "r²SCAN single point with independent-particle optics (6 atoms, 216 k-points, 1 k-point for the optics, 10 empty bands): 16 s on 4 vCPUs (Intel Xeon).", "Together these used 6.7 vCPU-minutes."]}}